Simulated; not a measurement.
{"formula": "Ca2TaVO6", "space_group": "P-1", "property": "magnetic ground state among collinear orders", "method": {"name": "r²SCAN+U (U = 1 eV on V)", "program": "dft", "known_error": "On oxides and halides with a U in our tests, it told rightly whether a magnet has a net moment or is an antiferromagnet in 158 of 184, missed measured ordered moments by 0.3 μB on average, and gave an order to 10 of 11 that really have none. Its competing phases and elements may have used any of our builds. Put on one zero, their energies agreed within 0.13 meV per atom in nine of ten, but about one magnetic run in fifty ended in another state."}, "notes": ["The moments are spins alone, and a site's is that within a sphere whose radius is about 0.4 of its atom's shortest bond.", "The values with spin–orbit coupling rest on a further run, with no atom moved and the spins started along c. All the others leave it out.", "In our tests on oxides, the gap in r²SCAN with a U missed measured ones by 0.5 eV on average, and was about as often too wide as too narrow.", "With a U, an order of the d orbitals can distort a crystal far more than it really does."], "caution": "Some of these results are doubtful; see the notes after them.", "values": {"magnetic_order": "antiferromagnetic", "kind_of_order_is_decided_in_this_method": true, "net_moment_μB_per_formula_unit": 0.0, "site_moments_μB": {"V": [1.49, -1.49]}, "with_spin_orbit": {"sizes_of_spin_moments_μB": {"V": 1.48}}, "without_it_on_the_same_k_points": {"sizes_of_spin_moments_μB": {"V": 1.48}}, "list_of_orders": [{"order": "the ground state's order (spins opposed in none of the V–V pairs at 5.45 Å and all at 5.51 Å)", "energy_meV_per_magnetic_atom": -16.9}, {"order": "spins opposed in half of the V–V pairs at 5.45 Å and 1/3 at 5.51 Å", "energy_meV_per_magnetic_atom": -11.1}, {"order": "spins opposed in all of the V–V pairs at 5.45 Å and 1/3 at 5.51 Å", "energy_meV_per_magnetic_atom": -9.6}, {"order": "spins opposed in half of the V–V pairs at 5.45 Å and 2/3 at 5.51 Å", "energy_meV_per_magnetic_atom": -8.9}, {"order": "parallel spins", "energy_meV_per_magnetic_atom": 0}]}, "structure": {"cell": {"a": 5.449, "b": 5.453, "c": 5.509, "alpha": 119.53, "beta": 119.31, "gamma": 90.35}, "sites": [["Ca", "2i", 0.2519, 0.7328, 0.4854], ["Ta", "1a", 0, 0, 0], ["V", "1e", 0.5, 0.5, 0], ["O", "2i", 0.1958, 0.6954, 0.0007], ["O", "2i", 0.2561, 0.1543, 0.9116], ["O", "2i", 0.2954, 0.2928, 0.4897]], "relaxed_in": "r²SCAN+U (U = 1 eV on V)", "starting_structure": "a calculated one from the Alexandria database"}, "ground_state": {"method": "r²SCAN+U", "program": "dft", "energy_above_hull_meV_per_atom": 17}, "notes_on_the_results": {"notes": ["By their coarse meshes of k-points, the list's energies can be several meV off.", "The crystal's relaxation began in space group C2/m with 10 atoms in the primitive cell, and didn't keep that symmetry.", "The crystal lies 17 meV per atom above another structure of this formula, one from Alexandria in space group P2_1/c.", "Spins are parallel out to 5.45 Å, and opposed in all of the V–V pairs at 5.51 Å and in all at 5.54 Å. The spins form alternating (001) layers, 4.0 Å apart.", "This is the lowest state found from nine collinear starts. The list's distances and energies, per V, are from rougher runs with fewer k-points, on the structure relaxed from parallel spins. With the full k-points, and relaxed only where that promised a gain, this state lies 16.9 meV per V below parallel spins. Relaxing this order promised next to no gain, so its structure is the one to which the parallel start relaxed. The list leaves out further states, from −6.0 up.", "The electrons with a U may settle in several states, and this is the lowest that a search found in this cell. The orbitals with a U have less symmetry than the starting structure, and the atoms were free to follow."]}}